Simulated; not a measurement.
{"formula": "Ba2AgO2F", "space_group": "R-3m", "property": "refractive index and optical absorption", "method": {"name": "r²SCAN by independent particles, moved to HSE06's gap, without excitons, local fields, phonons or spin–orbit coupling", "program": "dft", "known_error": "In our tests on 54 crystals with direct gaps over 1.2 eV, it missed the refractive index measured below the gap by 3% on average, while Abbe numbers were about a quarter too high, and absorption near the edge was often only half the measured."}, "notes": ["Coordinates of k are in the reciprocal axes of the conventional cell.", "The remaining notes are on the crystal's structure and ground state.", "r²SCAN puts Cu's and Ag's filled d levels too high, so such a compound's gap is typically 0.8 to 1.5 eV too narrow, and can close."], "structure": {"cell": {"a": 4.186, "c": 26.774}, "sites": [["Ag", "3a", 0, 0, 0], ["Ba", "6c", 0, 0, 0.2297], ["O", "6c", 0, 0, 0.0757], ["F", "3b", 0, 0, 0.5]], "relaxed_in": "r²SCAN", "starting_structure": "a calculated one from the Alexandria database"}, "values": {"refractive_index_at_long_wavelengths": 1.85, "electronic_permittivity": 3.44, "refractive_index_at_589_nm": 1.91, "refractive_index_at_589_nm_by_polarisation": {"across c": 1.92, "along c": 1.88}, "birefringence_at_long_wavelengths": 0.035, "birefringence_at_589_nm": 0.046, "abbe_number": 21, "onset_of_direct_absorption_at_1_per_μm_eV": 4.16, "onset_above_band_gap_eV": 0.08, "onset_of_direct_absorption_at_10_per_μm_eV": 4.25, "direct_absorption_at_589_nm_per_μm": 0, "efficiency_of_an_ideal_solar_cell_0.5_μm_thick_by_direct_absorption_percent": 0.0}, "ground_state": {"method": "r²SCAN", "program": "dft", "energy_above_hull_meV_per_atom": 50, "magnetic_order": "none"}, "notes_on_the_results": {"notes": ["Every transition is moved up by 0.99 eV, which makes the least direct gap 4.13 eV, as in HSE06. The band gap in HSE06 is 4.08 eV, and without phonons nothing is absorbed between the two.", "The transition across r²SCAN's least direct gap, at a point near k = (0, 0.46, 0.48), is weak: its Kane energy 2|p|²/m is 0.06 eV, as a mean over polarisations (0.10 across c and 0.00 along c). The first transition at that point whose mean Kane energy is 1 eV or more lies 0.68 eV higher.", "The polarisations' onsets lie close together: their spread, from where one reaches 1 per μm to where all do, is 0.05 eV.", "Up to 11 eV, the mean ε₂, smoothed, has peaks of 4.6 at 5.0 eV, 3.3 at 6.2 eV and 3.2 at 7.7 eV.", "The onsets share the error of HSE06's gap. In our tests on crystals other than halides to which it gave 4 to 6 eV, HSE06 missed 14 measured band gaps by 0.4 eV on average, nearly always too narrow, and 28 edges of absorption by as much, either way."]}, "run_times": {"this_property": ["HSE06 single point with band energies (6 atoms, 49 k-points, bands at 4 k-points): 16 s on 16 vCPUs (AMD EPYC).", "r²SCAN single point with independent-particle optics, 2 runs (6 atoms, 196 k-points): 9 s (1 k-point for the optics, 23 empty bands) and 3.8 min (36 empty bands) on 4 vCPUs (AMD EPYC).", "Together these used 20 vCPU-minutes."]}}